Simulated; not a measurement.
{"formula": "La2ScVS6", "space_group": "P2_1/c", "property": "a calculation that gave no result", "of": {"calculation": "magnetocrystalline anisotropy", "settings": {"functional": "r2SCAN", "self-consistent": false}}, "method": {"name": "magnetocrystalline anisotropy, for the crystal as relaxed in r²SCAN", "program": "dft"}, "notes": ["The remaining notes are on the crystal's structure and ground state.", "r²SCAN can choose the wrong magnetic order, or give one to a crystal that really has none."], "caution": "The crystal's structure or ground state is in some doubt; see the notes after the results.", "structure": {"cell": {"a": 6.491, "b": 7.108, "c": 11.44, "beta": 124.08}, "sites": [["La", "4e", 0.2832, 0.092, 0.7505], ["Sc", "2a", 0, 0, 0], ["V", "2d", 0.5, 0, 0.5], ["S", "4e", 0.1508, 0.0235, 0.2568], ["S", "4e", 0.242, 0.6866, 0.0525], ["S", "4e", 0.3746, 0.1957, 0.0526]], "relaxed_in": "r²SCAN", "starting_structure": "a calculated one from the Alexandria database"}, "ground_state": {"method": "r²SCAN", "program": "dft", "energy_above_hull_meV_per_atom": 14, "magnetic_order": "ferromagnetic"}, "notes_on_the_results": {"notes": ["The anisotropy is not settled, since second variation comes out unstable, and self-consistent runs alone aren't made for an order of so low a symmetry. The finest k-mesh has 36 points, with a smearing of 0.05 eV. An unstable response may be the method's fault, or the calculated collinear order may be no minimum.", "The remaining notes are on the crystal's structure and ground state.", "The gap depends on the magnetic order: on the k-points of the final runs in r²SCAN, an order with opposed spins at +1.4 meV per V has a gap about 0.3 eV wider than the given order's.", "Calculated moments can open a gap as narrow as this crystal's in one that is really a metal, as r²SCAN's do in TaSe₂, though a real gap may also be wider."]}, "run_times": {"this_calculation": ["r²SCAN single point with force-theorem magnetic anisotropy, stopped by an error, 3 runs (20 atoms, 36 k-points, spin-polarised): 70 s to 4.3 min each on 16 vCPUs (AMD EPYC), summing to 6.8 min.", "r²SCAN single point (20 atoms, 36 k-points, spin-polarised): 71 s on 16 vCPUs (Intel Xeon).", "pymatgen, Ewald sums of magnetic dipoles: 1 s on 4 vCPUs (AMD EPYC).", "Together these used 2.1 vCPU-hours."]}}